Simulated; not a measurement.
{"formula": "ZnMn3F8", "space_group": "C222", "property": "refractive index and optical absorption", "method": {"name": "r²SCAN+U by independent particles, moved to HSE06's gap, without excitons, local fields, phonons or spin–orbit coupling", "program": "dft", "known_error": "We have no test on magnets, and in our tests on 54 other crystals with direct gaps over 1.2 eV, it missed the refractive index measured below the gap by 3% on average."}, "notes": ["In a magnet one shift for all transitions is crude, and those within an ion's own shell, which colour many such crystals, are missing.", "The onsets share the error of HSE06's gap. We have no test on such salts of divalent manganese, and in our tests on ten ionic halides without moments, to which it gave 4 to 6 eV, HSE06 was 1.1 to 2.6 eV narrower than the measured band gap.", "The remaining notes are on the crystal's structure and ground state.", "In our tests on five chlorides and bromides, the gap in r²SCAN with a U was up to 1.5 eV too narrow. We have tested no fluoride, whose gap may be several eV too narrow.", "r²SCAN+U can choose the wrong magnetic order, or give one to a crystal that really has none."], "caution": "The crystal's structure or ground state is in some doubt; see the notes after the results.", "values": {"refractive_index_at_long_wavelengths": 1.45, "electronic_permittivity": 2.1, "refractive_index_at_589_nm": 1.46, "refractive_index_at_589_nm_by_polarisation": {"along a": 1.44, "along b": 1.46, "along c": 1.47}, "birefringence_at_long_wavelengths": 0.027, "birefringence_at_589_nm": 0.029, "abbe_number": 70, "onset_of_direct_absorption_at_1_per_μm_eV": 5.95, "onset_above_band_gap_eV": 1.32, "onset_of_direct_absorption_at_10_per_μm_eV": 7.88, "direct_absorption_at_589_nm_per_μm": 0, "efficiency_of_an_ideal_solar_cell_0.5_μm_thick_by_direct_absorption_percent": 0.0}, "structure": {"cell": {"a": 5.61, "b": 9.978, "c": 6.242}, "sites": [["Zn", "2a", 0, 0, 0], ["Mn", "2d", 0, 0, 0.5], ["Mn", "4k", 0.25, 0.25, 0.2466], ["F", "4g", 0, 0.2066, 0], ["F", "4h", 0, 0.2136, 0.5], ["F", "8l", 0.2346, 0.0348, 0.2411]], "relaxed_in": "r²SCAN+U (U = 1.7 eV on Mn)", "starting_structure": "a calculated one from the Alexandria database"}, "ground_state": {"method": "r²SCAN+U", "program": "dft", "energy_above_hull_meV_per_atom": 82, "magnetic_order": "ferrimagnetic", "kind_of_order_is_decided_in_this_method": false}, "notes_on_the_results": {"notes": ["Every transition is moved up by 1.19 eV, which makes the least direct gap 4.65 eV, as in HSE06. The band gap in HSE06 is 4.62 eV, and without phonons nothing is absorbed between the two.", "The transition across r²SCAN+U's least direct gap, at Γ, is forbidden or nearly so: its Kane energy 2|p|²/m is under 0.01 eV. No transition at that point up to 3.0 eV higher has a mean Kane energy of 1 eV.", "Direct absorption that is under 1 per μm, but can still matter in a thick piece, begins at the least direct gap of 4.65 eV.", "Some polarisation reaches 1 per μm at 5.78 eV, and at 6.17 eV all of them do, a spread of 0.39 eV. By axis, it is first reached at 6.16 eV along a, 5.78 eV along b and 5.87 eV along c.", "Up to 12 eV, the mean ε₂, smoothed, has peaks of 1.0 at 8.2 eV, 1.7 at 10.3 eV and 1.8 at 11.5 eV.", "The remaining notes are on the crystal's structure and ground state.", "The magnetic order is undecided, since the lowest states are too close to rank with confidence.", "The gap depends on the order: in r²SCAN+U and on the same k-points, another state, with opposed spins and no net moment, has a gap that is 0.13 eV wider."]}, "run_times": {"this_property": ["HSE06 single point with band energies (12 atoms, 36 k-points, bands at 6 k-points, spin-polarised): 47 s on 16 vCPUs (AMD EPYC).", "r²SCAN+U single point with independent-particle optics, 2 runs (12 atoms, 240 k-points, spin-polarised): 49 s (1 k-point for the optics, 35 empty bands) and 7.8 min (53 empty bands) on 16 vCPUs (AMD EPYC).", "Together these used 2.5 vCPU-hours."]}}